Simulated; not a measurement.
{"formula": "C9H8N2O", "space_group": "P-1", "property": "band gap", "method": {"name": "HSE06, without phonons or spin–orbit coupling, but for the values that name the coupling", "program": "dft", "known_error": ""}, "notes": ["Coordinates of k are in the reciprocal axes of the conventional cell."], "structure": {"cell": {"a": 5.504, "b": 6.929, "c": 10.215, "alpha": 95.79, "beta": 94.74, "gamma": 110.02}, "sites": [["C", "2i", 0.0282, 0.2447, 0.3365], ["C", "2i", 0.0222, 0.6581, 0.7819], ["C", "2i", 0.184, 0.5292, 0.7707], ["C", "2i", 0.3414, 0.8612, 0.3265], ["C", "2i", 0.3744, 0.3122, 0.8241], ["C", "2i", 0.374, 0.9035, 0.1956], ["C", "2i", 0.4078, 0.357, 0.6927], ["C", "2i", 0.448, 0.7313, 0.384], ["C", "2i", 0.4834, 0.1819, 0.882], ["H", "2i", 0.0163, 0.3325, 0.4288], ["H", "2i", 0.1187, 0.9113, 0.6724], ["H", "2i", 0.2202, 0.2323, 0.3371], ["H", "2i", 0.1574, 0.4183, 0.9592], ["H", "2i", 0.2254, 0.9292, 0.3829], ["H", "2i", 0.2813, 1.0034, 0.1546], ["H", "2i", 0.4156, 0.6931, 0.4831], ["H", "2i", 0.4601, 0.1521, 0.9831], ["O", "2i", 0.0681, 0.3172, 0.1142], ["N", "2i", 0.2322, 0.4255, 0.8708], ["N", "2i", 0.2877, 0.4931, 0.6627]], "relaxed_in": "r²SCAN+rVV10", "starting_structure": "a measured one from the Crystallography Open Database"}, "values": {"band_gap_eV": 3.33, "gap_type": "direct", "valence_top_at": "zone-boundary point k = (0.5, 0, −0.5)", "conduction_bottom_at": "zone-boundary point k = (0.5, 0, −0.5)", "least_direct_gap_eV": 3.33, "band_gap_with_spin_orbit_eV": 3.33}, "ground_state": {"method": "r²SCAN+rVV10", "program": "dft", "energy_above_hull_meV_per_atom": 180, "band_gap_eV": 2.61, "magnetic_order": "none"}, "notes_on_the_results": {"notes": ["Spin–orbit coupling doesn't change the gap in r²SCAN on this structure, and so is taken not to change HSE06's.", "The remaining notes are on the crystal's structure and ground state.", "Its volume ends 8% smaller than in the measured structure from which it began. The calculation leaves out thermal and zero-point expansion."]}, "run_times": {"this_property": ["HSE06 single point with band energies (40 atoms, 24 k-points, bands at 5 k-points): 16 s on 16 vCPUs (AMD EPYC).", "r²SCAN single point, 2 runs (40 atoms): 8 s (24 k-points) and 9 s (120 k-points) on 16 vCPUs.", "r²SCAN single point with band energies, 3 runs (40 atoms, 24 k-points): from 6 s (bands at 24 k-points) to 12 s (bands at 132 k-points) on 16 vCPUs (AMD EPYC), summing to 26 s.", "r²SCAN+SOC single point with band energies (40 atoms, 24 k-points, with a search for the band edges over many further k-points): 18 s on 16 vCPUs (AMD EPYC).", "Together these used 21 vCPU-minutes.", "Of these, the runs added for a study of the band edges with spin–orbit coupling (methods run: r²SCAN, r²SCAN+SOC) used 16 vCPU-minutes.", "A calculation may also rest on runs that weren't added for it."]}}